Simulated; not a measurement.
{"formula": "Ba4AgAuO6", "space_group": "Cmcm", "property": "electronic permittivity and Born charges", "method": {"name": "HSE06 perturbation theory, with the ions held, on the structure from r²SCAN", "program": "dft", "known_error": "In our tests of HSE06 on 19 crystals without moments, the electronic permittivity was typically 2% from the measured one, and at worst 35% too low."}, "notes": ["Those differ slightly, which adds to the error of any difference between the runs, and can by itself fail a check.", "The indices and the reflectance, at normal incidence, hold well below the gap and above the vibrations, and the polarisability is by Clausius and Mossotti's relation. A single permittivity is a mean over directions, and the single index and the reflectance follow from the mean electronic permittivity. The principal indices are listed lowest first, and the birefringence is their spread.", "Tensors have x along a and y in the plane of a and b, and a Born tensor is that of the atom at its site's listed position, with a row for each direction of the field. An element's sites are numbered in the structure's order.", "The structure's stability wasn't tested in HSE06.", "The values leave out spin–orbit coupling.", "The remaining notes are on the crystal's structure and ground state.", "r²SCAN puts Cu's and Ag's filled d levels too high, so such a compound's gap is typically 0.8 to 1.5 eV too narrow, and can close."], "caution": "Some of these results are doubtful; see the notes after them.", "structure": {"cell": {"a": 13.258, "b": 5.807, "c": 11.431}, "sites": [["Ag", "4c", 0, 0.4052, 0.25], ["Ba", "8e", 0.3536, 0, 0], ["Ba", "8g", 0.1457, 0.9338, 0.25], ["Au", "4a", 0, 0, 0], ["O", "8e", 0.1538, 0, 0], ["O", "8f", 0, 0.27, 0.6089], ["O", "8g", 0.1598, 0.4022, 0.25]], "relaxed_in": "r²SCAN", "starting_structure": "a measured one from the Crystallography Open Database"}, "values": {"electronic_permittivity": 4.55, "refractive_index": 2.13, "principal_refractive_indices": [2.088, 2.14, 2.17], "birefringence": 0.081, "reflectance_below_the_gap": 0.131, "electronic_polarisability_Å3_per_formula_unit": 28.5, "electronic_permittivity_tensor": [[4.71, 0, 0], [0, 4.58, 0], [0, 0, 4.36]], "born_charges_e": [{"site": "Ag", "mean": 0.77, "tensor": [[1.39, 0, 0], [0, 0.54, 0], [0, 0, 0.37]]}, {"site": "Ba1", "mean": 2.81, "tensor": [[3.0, 0, 0], [0, 2.81, 0.47], [0, -0.06, 2.63]]}, {"site": "Ba2", "mean": 2.71, "tensor": [[2.88, 0.12, 0], [-0.03, 2.57, 0], [0, 0, 2.69]]}, {"site": "Au", "mean": 1.58, "tensor": [[2.33, 0, 0], [0, 1.48, -1.33], [0, -1.44, 0.92]]}, {"site": "O1", "mean": -2.15, "tensor": [[-3.2, 0, 0], [0, -1.59, -0.16], [0, -0.03, -1.65]]}, {"site": "O2", "mean": -2.15, "tensor": [[-1.61, 0, 0], [0, -2.61, -0.33], [0, -0.77, -2.25]]}, {"site": "O3", "mean": -2.4, "tensor": [[-2.93, -0.18, 0], [-0.08, -2.19, 0], [0, 0, -2.07]]}]}, "ground_state": {"method": "r²SCAN", "program": "dft", "energy_above_hull_meV_per_atom": 0, "magnetic_order": "none"}, "notes_on_the_results": {"notes": ["The field's k-mesh was a little too coarse. So HSE06's response is corrected by two thirds of the change that r²SCAN shows from that mesh to a converged one, since HSE06's electronic permittivity changed by about that share in our tests. Uncorrected, the mean electronic permittivity is 4.49."]}, "run_times": {"this_property": ["HSE06 single point (24 atoms, 12 k-points): 45 s on 16 vCPUs (AMD EPYC).", "HSE06 DFPT permittivity and Born charges with their ground state (24 atoms, 12 k-points): 25 min on 32 vCPUs (AMD EPYC).", "r²SCAN DFPT permittivity and Born charges with their ground state (24 atoms, 12 k-points): 2.0 min on 16 vCPUs (AMD EPYC).", "r²SCAN DFPT permittivity and Born charges with their ground state (24 atoms, 40 k-points, further k-points of its own for the field's response): 96 s on 16 vCPUs (Intel Xeon).", "Together these used 15 vCPU-hours."]}}